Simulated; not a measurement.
{"material": "amorphous Mg₁O₀.₆₁N₀.₂₆ on GaN", "family": "amorphous insulators on GaN and silicon carbide", "design": {"channel": "GaN", "host": "Mg", "guest": null, "share": 0.1, "nitrogen": 0.3}, "what": "one cell of amorphous Mg₁O₀.₆₁N₀.₂₆", "formula": "Mg75N20O45", "method": "Quenched from the melt with the learned potential PET-MAD, which also gave the vibrations, and relaxed with its cell in r²SCAN (our DFT code). The gap with vibrations is from one snapshot, so its difference from the gap at rest is noisy. A gap is at Γ. It passes over one filled level for every 20 anions, and up to as many empty ones that are spread over fewer than ten atoms. The optical permittivity is from r²SCAN in VASP.", "check_against_measurements": {"summary": "Barriers for holes were compared with 18 photoemission values from three groups, mostly of simple oxides on GaN. A change of insulator within one group's values was 0.63 eV off, against 1.03 eV for predicting no change, but among the metal oxides alone it was hardly better than predicting no change. Barriers for electrons failed the same check (1.6 eV off, no better than no change), and oxynitrides, the interface's own dipole and the other properties are unchecked.", "properties": {"barrier for holes": {"bar": "missed, with an error in a change of 0.63 eV, where 0.5 was allowed and predicting no change gives 1.03", "least_change_taken_as_resolved": "0.65 eV"}}, "failed": {"barrier for electrons": "an error in a change of 1.63 eV, against a bar of 0.50 and 1.60 for predicting no change"}}, "known_limit": "Against 12 measured cases on GaN and SiC, ten of this method's conduction edges were within about 0.8 eV, as often high as low. MgO's was about 3 eV too low, and that of an oxide of Al and Ti 1.5 eV too high. So a change in the barrier for electrons between insulators was no better than predicting none.", "caveats": ["By our own rule, a cell is partly crystallised if its cations' strongest Bragg peak is over half a perfect crystal's. Glassy ones have 0.15 to 0.4 of it, and some lie between.", "The hybrid's gaps of these glasses can miss those of real films by about 2 eV either way. Silica's is 9.9 eV against a measured 8.9 (Afanas'ev and Stesmans, 2000), and MgO's barriers on GaN are 2.3 eV for holes and 0.1 for electrons, against a measured 1.2 and 2.8 (Supardan and colleagues, 2019)."], "quench_ps": 14.7, "partly_crystallised": false, "density_g_cm3": 2.766, "optical_permittivity_zz": 3.707, "gap_ev": {"r2scan": 1.858, "hse06": 2.536, "dielectric_dependent_pbe0": 3.399, "dielectric_dependent_pbe0_with_vibrations": 3.257}, "cations": {"Mg": {"anions_around": 4.067, "median_bond_angstrom": 2.042}}, "largest_force_left_ev_angstrom": 0.05, "structure_from_learned_potential": {"lattice_angstrom": [[11.922, 0.0, 0.0], [0.0, 11.922, 0.0], [0.0, 0.0, 11.922]], "sites_fractional": [["O", 0.6805, 0.865, 0.9087], ["Mg", 0.8146, 0.3676, 0.0852], ["O", 0.3202, 0.1344, 0.9732], ["O", 0.5437, 0.4719, 0.6222], ["O", 0.1212, 0.7494, 0.4709], ["Mg", 0.0327, 0.4858, 0.0298], ["Mg", 0.3168, 0.4744, 0.045], ["Mg", 0.4751, 0.4668, 0.4664], ["Mg", 0.8228, 0.1582, 0.6344], ["O", 0.0742, 0.5299, 0.8537], ["Mg", 0.6475, 0.625, 0.1275], ["Mg", 0.0354, 0.026, 0.217], ["O", 0.4982, 0.2237, 0.2045], ["Mg", 0.2788, 0.678, 0.4308], ["Mg", 0.062, 0.6894, 0.8946], ["N", 0.5758, 0.6045, 0.9563], ["N", 0.6518, 0.3389, 0.8651], ["O", 0.701, 0.1424, 0.3551], ["Mg", 0.2375, 0.416, 0.2588], ["O", 0.4383, 0.6133, 0.4068], ["Mg", 0.4218, 0.9101, 0.6448], ["Mg", 0.7985, 0.6084, 0.6298], ["Mg", 0.3013, 0.3133, 0.8493], ["Mg", 0.9914, 0.2937, 0.8833], ["Mg", 0.0933, 0.6221, 0.2637], ["N", 0.5944, 0.9935, 0.1615], ["Mg", 0.9516, 0.7785, 0.1304], ["Mg", 0.9753, 0.5078, 0.7238], ["O", 0.0161, 0.2104, 0.0218], ["Mg", 0.926, 0.9618, 0.5627], ["Mg", 0.8171, 0.7018, 0.4003], ["Mg", 0.052, 0.9204, 0.9689], ["O", 0.3355, 0.4645, 0.7853], ["O", 0.2305, 0.5808, 0.5817], ["O", 0.2008, 0.7233, 0.7692], ["Mg", 0.6562, 0.864, 0.2443], ["O", 0.9224, 0.4559, 0.1734], ["O", 0.3187, 0.9578, 0.7608], ["Mg", 0.7116, 0.1878, 0.9276], ["O", 0.9238, 0.1184, 0.5089], ["Mg", 0.7836, 0.436, 0.8428], ["Mg", 0.6618, 0.3621, 0.6819], ["O", 0.0139, 0.1916, 0.2901], ["Mg", 0.5085, 0.2519, 0.8783], ["Mg", 0.8924, 0.108, 0.0519], ["O", 0.1497, 0.2693, 0.8318], ["Mg", 0.1893, 0.9018, 0.5009], ["Mg", 0.4099, 0.0344, 0.8741], ["N", 0.8162, 0.4475, 0.6812], ["Mg", 0.5818, 0.6888, 0.3733], ["Mg", 0.4831, 0.0706, 0.2646], ["N", 0.425, 0.8876, 0.9809], ["O", 0.7964, 0.7063, 0.0689], ["O", 0.0609, 0.4026, 0.6094], ["O", 0.0773, 0.9249, 0.6209], ["N", 0.8337, 0.3556, 0.4011], ["Mg", 0.5837, 0.9711, 0.9932], ["O", 0.899, 0.4114, 0.949], ["Mg", 0.5819, 0.8084, 0.7822], ["O", 0.8417, 0.9722, 0.6991], ["Mg", 0.9777, 0.3952, 0.316], ["N", 0.3391, 0.8271, 0.5222], ["Mg", 0.2271, 0.8581, 0.2773], ["O", 0.167, 0.0778, 0.1283], ["Mg", 0.2834, 0.9799, 0.0573], ["Mg", 0.7241, 0.455, 0.3128], ["Mg", 0.4083, 0.2579, 0.3639], ["Mg", 0.6094, 0.0728, 0.4845], ["N", 0.3518, 0.3452, 0.5019], ["O", 0.4125, 0.2329, 0.734], ["Mg", 0.4625, 0.8802, 0.1512], ["N", 0.6632, 0.206, 0.5973], ["N", 0.7155, 0.7093, 0.7383], ["Mg", 0.4355, 0.5827, 0.8498], ["Mg", 0.4101, 0.3869, 0.6601], ["Mg", 0.076, 0.1183, 0.4504], ["O", 0.4567, 0.7071, 0.7328], ["N", 0.9398, 0.9471, 0.1006], ["Mg", 0.6911, 0.8418, 0.5483], ["Mg", 0.0011, 0.829, 0.3868], ["O", 0.5784, 0.3877, 0.366], ["Mg", 0.1734, 0.0193, 0.7148], ["N", 0.9613, 0.6594, 0.6405], ["Mg", 0.091, 0.7635, 0.6456], ["O", 0.6651, 0.4439, 0.1362], ["Mg", 0.94, 0.0535, 0.804], ["Mg", 0.5848, 0.6288, 0.6445], ["Mg", 0.4697, 0.7179, 0.0211], ["Mg", 0.2448, 0.0852, 0.2805], ["Mg", 0.8587, 0.6039, 0.1896], ["N", 0.1237, 0.9734, 0.3578], ["Mg", 0.4017, 0.6264, 0.2443], ["O", 0.8175, 0.0561, 0.913], ["N", 0.2476, 0.6982, 0.2472], ["Mg", 0.295, 0.8235, 0.8713], ["O", 0.1714, 0.4024, 0.099], ["O", 0.6013, 0.8639, 0.401], ["O", 0.8519, 0.8522, 0.4701], ["N", 0.5738, 0.0943, 0.8716], ["O", 0.9493, 0.8147, 0.8843], ["N", 0.5302, 0.7323, 0.1923], ["Mg", 0.5841, 0.4404, 0.982], ["Mg", 0.3376, 0.1836, 0.5638], ["O", 0.7685, 0.2104, 0.0874], ["Mg", 0.6658, 0.1457, 0.1928], ["Mg", 0.3206, 0.7059, 0.6446], ["Mg", 0.8684, 0.7908, 0.7398], ["Mg", 0.5288, 0.3858, 0.2103], ["Mg", 0.4419, 0.9117, 0.4218], ["O", 0.3485, 0.9642, 0.2297], ["O", 0.3295, 0.6295, 0.9824], ["Mg", 0.7157, 0.6935, 0.9143], ["O", 0.0577, 0.6524, 0.0651], ["Mg", 0.863, 0.1863, 0.3692], ["O", 0.3869, 0.4668, 0.1969], ["N", 0.1177, 0.4843, 0.3684], ["O", 0.9384, 0.2079, 0.7442], ["N", 0.9481, 0.708, 0.2866], ["Mg", 0.7041, 0.9901, 0.793], ["Mg", 0.9003, 0.3835, 0.5527], ["O", 0.2717, 0.2465, 0.2507], ["O", 0.1771, 0.1423, 0.5903], ["Mg", 0.0879, 0.2535, 0.6797], ["O", 0.4163, 0.3512, 0.9817], ["Mg", 0.0636, 0.5961, 0.5056], ["Mg", 0.2162, 0.7054, 0.0796], ["Mg", 0.1531, 0.147, 0.9499], ["O", 0.0911, 0.0291, 0.8559], ["Mg", 0.2026, 0.4268, 0.5088], ["O", 0.6862, 0.6697, 0.5098], ["Mg", 0.6783, 0.2836, 0.4462], ["Mg", 0.2001, 0.5483, 0.7511], ["N", 0.4333, 0.0917, 0.4309], ["O", 0.7216, 0.6165, 0.2881], ["N", 0.5866, 0.95, 0.6544], ["O", 0.1904, 0.8476, 0.0014], ["Mg", 0.3665, 0.2369, 0.0998], ["Mg", 0.1103, 0.2443, 0.1549], ["Mg", 0.5536, 0.1264, 0.7], ["Mg", 0.8246, 0.8912, 0.9826]]}, "structure_after_r2scan": {"lattice_angstrom": [[11.993, 0.043, -0.033], [0.043, 11.917, -0.027], [-0.033, -0.027, 11.86]], "sites_fractional": [["O", 0.6801, 0.8656, 0.9094], ["Mg", 0.8173, 0.3659, 0.0867], ["O", 0.3184, 0.1364, 0.9723], ["O", 0.5426, 0.471, 0.6249], ["O", 0.1213, 0.7494, 0.4728], ["Mg", 0.0338, 0.4855, 0.0277], ["Mg", 0.3175, 0.4737, 0.0449], ["Mg", 0.4745, 0.4674, 0.4675], ["Mg", 0.8221, 0.1543, 0.6343], ["O", 0.0741, 0.5307, 0.8538], ["Mg", 0.6475, 0.625, 0.1269], ["Mg", 0.0365, 0.0274, 0.2164], ["O", 0.4987, 0.2236, 0.2052], ["Mg", 0.2777, 0.6785, 0.4296], ["Mg", 0.0614, 0.6907, 0.8942], ["N", 0.5771, 0.6042, 0.9553], ["N", 0.6523, 0.3392, 0.8648], ["O", 0.7033, 0.1429, 0.355], ["Mg", 0.2387, 0.4149, 0.2598], ["O", 0.4377, 0.614, 0.4079], ["Mg", 0.4197, 0.9119, 0.6453], ["Mg", 0.7992, 0.608, 0.6287], ["Mg", 0.3008, 0.3096, 0.8506], ["Mg", 0.9895, 0.2926, 0.8817], ["Mg", 0.0938, 0.6207, 0.2614], ["N", 0.5936, 0.9924, 0.1628], ["Mg", 0.9511, 0.7776, 0.1311], ["Mg", 0.976, 0.5078, 0.7229], ["O", 0.013, 0.2115, 0.0222], ["Mg", 0.9258, 0.9621, 0.5614], ["Mg", 0.8169, 0.7027, 0.3994], ["Mg", 0.0518, 0.9213, 0.9706], ["O", 0.3352, 0.4623, 0.7878], ["O", 0.2301, 0.58, 0.5837], ["O", 0.2014, 0.7241, 0.7704], ["Mg", 0.6555, 0.8628, 0.2449], ["O", 0.9249, 0.4557, 0.1732], ["O", 0.3171, 0.9594, 0.7608], ["Mg", 0.7107, 0.1878, 0.9292], ["O", 0.9236, 0.1179, 0.5064], ["Mg", 0.7827, 0.4375, 0.8436], ["Mg", 0.6623, 0.3612, 0.6824], ["O", 0.0157, 0.1942, 0.2909], ["Mg", 0.5095, 0.2533, 0.8764], ["Mg", 0.8918, 0.1083, 0.0525], ["O", 0.1489, 0.269, 0.8322], ["Mg", 0.1889, 0.902, 0.5014], ["Mg", 0.4095, 0.0362, 0.8742], ["N", 0.8162, 0.4474, 0.6815], ["Mg", 0.5811, 0.6883, 0.3732], ["Mg", 0.4813, 0.0702, 0.2639], ["N", 0.424, 0.888, 0.98], ["O", 0.7972, 0.7066, 0.0672], ["O", 0.0597, 0.4013, 0.6081], ["O", 0.0764, 0.9256, 0.6216], ["N", 0.8336, 0.3567, 0.4005], ["Mg", 0.5825, 0.9706, 0.9937], ["O", 0.8984, 0.4115, 0.9487], ["Mg", 0.5815, 0.8103, 0.7802], ["O", 0.8387, 0.9773, 0.6958], ["Mg", 0.9787, 0.3954, 0.3173], ["N", 0.3389, 0.8283, 0.5217], ["Mg", 0.2285, 0.8591, 0.2767], ["O", 0.1658, 0.0795, 0.1265], ["Mg", 0.2831, 0.981, 0.057], ["Mg", 0.723, 0.4563, 0.3136], ["Mg", 0.4102, 0.2575, 0.3645], ["Mg", 0.6108, 0.0726, 0.4829], ["N", 0.3522, 0.3459, 0.5014], ["O", 0.4115, 0.2314, 0.733], ["Mg", 0.4623, 0.88, 0.1508], ["N", 0.6636, 0.2054, 0.5977], ["N", 0.716, 0.7117, 0.7363], ["Mg", 0.4372, 0.5805, 0.8489], ["Mg", 0.4098, 0.3861, 0.6609], ["Mg", 0.0752, 0.1187, 0.4499], ["O", 0.4575, 0.7055, 0.7331], ["N", 0.9395, 0.9471, 0.1023], ["Mg", 0.6903, 0.839, 0.5511], ["Mg", 0.0019, 0.8274, 0.3871], ["O", 0.5787, 0.3888, 0.3669], ["Mg", 0.1719, 0.0205, 0.7159], ["N", 0.9615, 0.6599, 0.6417], ["Mg", 0.0912, 0.7635, 0.6459], ["O", 0.6659, 0.4428, 0.1377], ["Mg", 0.9391, 0.0527, 0.8036], ["Mg", 0.5869, 0.6269, 0.6455], ["Mg", 0.4695, 0.7175, 0.0199], ["Mg", 0.2437, 0.0867, 0.2798], ["Mg", 0.8589, 0.6029, 0.1889], ["N", 0.1246, 0.9739, 0.3572], ["Mg", 0.401, 0.6269, 0.2441], ["O", 0.8177, 0.0564, 0.9126], ["N", 0.2469, 0.6985, 0.2476], ["Mg", 0.2943, 0.826, 0.8714], ["O", 0.1733, 0.4015, 0.0974], ["O", 0.602, 0.8626, 0.402], ["O", 0.8517, 0.8511, 0.4707], ["N", 0.5735, 0.0949, 0.8722], ["O", 0.9491, 0.8166, 0.8834], ["N", 0.5291, 0.7313, 0.1927], ["Mg", 0.586, 0.4403, 0.9831], ["Mg", 0.337, 0.1838, 0.5632], ["O", 0.7679, 0.2098, 0.0894], ["Mg", 0.6642, 0.145, 0.1934], ["Mg", 0.3214, 0.7057, 0.6441], ["Mg", 0.8694, 0.7889, 0.738], ["Mg", 0.5291, 0.3857, 0.2106], ["Mg", 0.4443, 0.9122, 0.4248], ["O", 0.3474, 0.9658, 0.2274], ["O", 0.331, 0.6285, 0.9833], ["Mg", 0.7142, 0.6952, 0.9134], ["O", 0.0591, 0.6528, 0.0646], ["Mg", 0.8636, 0.1877, 0.3671], ["O", 0.3869, 0.4664, 0.198], ["N", 0.1188, 0.484, 0.3676], ["O", 0.9398, 0.2064, 0.742], ["N", 0.9485, 0.7063, 0.2869], ["Mg", 0.7037, 0.9899, 0.7939], ["Mg", 0.899, 0.3798, 0.5542], ["O", 0.2737, 0.2463, 0.2504], ["O", 0.1772, 0.1423, 0.5891], ["Mg", 0.0879, 0.2533, 0.6791], ["O", 0.4183, 0.3506, 0.9827], ["Mg", 0.0634, 0.5963, 0.5043], ["Mg", 0.2165, 0.7055, 0.0787], ["Mg", 0.151, 0.1474, 0.9516], ["O", 0.0895, 0.0296, 0.8571], ["Mg", 0.2028, 0.4267, 0.5092], ["O", 0.6865, 0.6675, 0.5083], ["Mg", 0.6795, 0.2836, 0.4463], ["Mg", 0.2014, 0.549, 0.7536], ["N", 0.4359, 0.0916, 0.4315], ["O", 0.7224, 0.6173, 0.2865], ["N", 0.584, 0.9485, 0.6545], ["O", 0.1903, 0.8483, 0.0023], ["Mg", 0.3672, 0.2379, 0.1001], ["Mg", 0.1093, 0.2461, 0.1546], ["Mg", 0.5539, 0.1248, 0.6986], ["Mg", 0.8245, 0.8912, 0.9829]]}, "run_times": ["r²SCAN and HSE06 on the channel's crystal in our DFT code (4 atoms): 11 s on 16 vCPUs (Intel Xeon).", "melt, quench and vibrations of the glass with PET-MAD, 6 runs (140 atoms): 3,152 to 3,461 s each on 4 vCPUs (AMD EPYC).", "r²SCAN relaxation of the glass in our DFT code, 6 runs (140 atoms): 93 to 361 s each on 16 vCPUs (AMD EPYC).", "levels of the glass in our DFT code, once with HSE06 and twice with dielectric-dependent PBE0, 6 runs (140 atoms): 344 to 725 s each on 16 vCPUs (AMD EPYC, Intel Xeon).", "melt and quench of the insulator on the channel with PET-MAD, 10 runs (322 atoms): 1,513 to 9,881 s each on 16 vCPUs (AMD EPYC).", "r²SCAN relaxation of the stack in our DFT code, 10 runs (412 atoms): 320 to 718 s each on 16 vCPUs (AMD EPYC, Intel Xeon)."]}